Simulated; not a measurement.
{"formula": "Ta3GeB2", "space_group": "P6_3/mmc", "property": "relaxed structure and formation energy", "method": {"name": "r²SCAN", "program": "dft", "known_error": "On alloys and other crystals with few anions or none in our tests, it missed measured formation enthalpies by 0.05 eV per atom and volumes by 1.5% on average. Its competing phases and elements may have used any of our builds. Put on one zero, their energies agreed within 0.13 meV per atom in nine of ten, but about one magnetic run in fifty ended in another state."}, "notes": ["A learned potential took the relaxation's first steps, and DFT finished it. No distortion of lower symmetry was looked for, except any that an order of spins or orbitals brings, so the crystal may be unstable against one.", "The values with spin–orbit coupling rest on a further run, with no atom moved. All the others leave it out.", "The hull is built from a list of measured and predicted phases of these elements, in the same method. Most of those were relaxed by a learned potential and then loosely by DFT, which in a few left the potential's cell as it was.", "In our tests the cohesive energies of 22 transition metals missed by 0.4 eV per atom on average, and a compound carries its elements' errors in proportion.", "The states at the Fermi level are averaged over about 0.1 eV.", "A label such as Ta1 counts that element's sites, in the structure's order.", "The formation energy is relative to bcc Ta, diamond Ge and α-rhombohedral B.", "Our list of phases has no other structure of this formula, so none was compared."], "structure": {"cell": {"a": 3.268, "c": 17.914}, "sites": [["Ta", "2a", 0, 0, 0], ["Ta", "4f", "1/3", "2/3", 0.141], ["Ge", "2b", 0, 0, 0.25], ["B", "4f", "1/3", "2/3", 0.5743]], "relaxed_in": "r²SCAN", "before_relaxation": {"source": "a calculated one from the Open Quantum Materials Database", "space_group": "P6_3/mmc", "cell": {"a": 3.269, "c": 18.143}, "sites": [["Ta", "2a", 0, 0, 0], ["Ta", "4f", "1/3", "2/3", 0.1403], ["Ge", "2b", 0, 0, 0.25], ["B", "4f", "1/3", "2/3", 0.5737]]}}, "values": {"formation_energy_eV_per_atom": -0.616, "energy_above_hull_meV_per_atom": 91, "cohesive_energy_eV_per_atom": 7.3, "band_gap_eV": 0.0, "states_at_fermi_level_per_eV_per_atom": 0.38, "unenhanced_sommerfeld_coefficient_mJ_per_K2_per_mol_of_atoms": 0.91, "density_g_per_cm3": 12.77, "volume_Å3_per_atom": 13.8, "magnetic_order": "none", "formation_energy_with_spin_orbit_eV_per_atom": -0.62, "band_gap_with_spin_orbit_eV": 0.0, "states_at_fermi_level_with_spin_orbit_per_eV_per_atom": 0.38, "dimensions_of_bonding": 3, "is_polar": false, "nearest_neighbours_Å": {"Ta–B": 2.23, "Ta–Ge": 2.72}, "neighbours": {"Ta1": "6 B at 2.31 Å and 12 Ta (6 at 3.15 and 6 at 3.27 Å) [TaB₆ octahedron]", "Ta2": "3 B at 2.23 Å, 3 Ge at 2.72 Å and 9 Ta (3 at 3.15 and 6 at 3.27 Å)", "Ge": "6 Ta at 2.72 Å [trigonal prism]", "B": "6 Ta (3 at 2.23 and 3 at 2.31 Å) [BTa₆ octahedron, angles 88 to 94°]"}, "shortest_distances_of_other_pairs_Å": {"Ge–Ge": 3.27}, "lowest_mixture_of_other_formulas": [{"formula": "TaB", "space_group": "Cmcm", "share_of_atoms": 0.63, "formation_energy_eV_per_atom": -0.884, "structure_is_from": "the Materials Project"}, {"formula": "Ta10Ge6B", "space_group": "P-31m", "share_of_atoms": 0.315, "formation_energy_eV_per_atom": -0.477, "structure_is_by_analogy": true}, {"formula": "Ge", "share_of_atoms": 0.056}], "energy_above_that_mixture_meV_per_atom": 91}, "notes_on_the_results": {"notes": ["No lower state came from starting with parallel spins."]}, "run_times": {"relaxation_and_ground_state": ["The learned potential PET-MAD, first guess at the structure, which DFT may not use (12 atoms): 16 s on 4 vCPUs (Intel Xeon).", "r²SCAN single point, 5 runs (12 atoms): from 8 s (242 k-points, light settings) to 13 s (242 k-points, spin-polarised, light settings) on 4 vCPUs (AMD EPYC), summing to 54 s.", "r²SCAN relaxation, 2 runs (12 atoms): 8 s (363 k-points, 6 steps) and 10 s (675 k-points, 4 steps) on 16 vCPUs.", "r²SCAN single point with band energies (12 atoms, 432 k-points, bands at 138 k-points): 8 s on 16 vCPUs (AMD EPYC).", "r²SCAN single point with density of states (12 atoms, 162 k-points, 1,296-point k-mesh for the density of states): 17 s on 4 vCPUs (AMD EPYC).", "r²SCAN+SOC single point with density of states (12 atoms, 162 k-points, 1,296-point k-mesh for the density of states): 16 s on 16 vCPUs (Intel Xeon).", "Together these used 17 vCPU-minutes."]}}